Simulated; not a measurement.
{"formula": "Cu12Mo3O16(SO4)5", "space_group": "Pm", "property": "orbital make-up of the electronic states", "method": {"name": "r²SCAN+U (U = 3 eV on Cu and 2.7 eV on Mo), with Löwdin's projections of the states", "program": "our DFT code", "known_error": "In our tests on eleven compounds of Cr to Ni, VASP's U, which acts on other orbitals than our DFT code's, gave the d states 1 to 9 points more of the valence edge, in one made the lowest empty state another band's, and moved the d states' centre up by up to 0.4 eV and the anion's p down by up to 0.6 in the five where those were compared, while another choice of orbitals often changes a share by 10 to 60% of itself."}, "notes": ["Our DFT code projects the states on free atoms' orbitals, made orthogonal by Löwdin's method, and our own script averages over energy, so counts and shares are approximate.", "A shell's centre is the mean energy of the middle 80% of its filled states, over all its element's atoms, and its marks are the means around their 10% and 90% points. Its count includes its share of the bonds, so a formally empty shell has one too.", "What a shell has below the lowest energy that is counted, as in the 2s bands of N, O and F, is left out, so its count can be short.", "Energies are from the valence-band top, and states are counted down to −12 eV. A shell may have gaps between its marks, so its centre is a mean and needn't be a level. Weight in a distant band can pull a mark far out, and the centre too.", "The U lowers the filled states of the shell that it acts on and raises the empty ones, so these figures depend on its size.", "The shares of the highest filled and the lowest empty state are means over any states that are degenerate with them. Those within 0.3 eV can differ, since a flatter band nearby can outweigh that state.", "The rest of the states lies in shells that aren't named, such as most elements' outer s, or in no orbital, as between the atoms. Most metals' empty p shells aren't projected on, so their neighbours' counts and shares take in part of that weight.", "The remaining notes are on the crystal's structure and ground state.", "In our tests on ten oxides and oxychlorides of divalent Cu, the gap in r²SCAN with a U missed measured ones by 0.4 eV on average, and was from 1.0 too narrow to 0.4 too wide.", "r²SCAN+U can choose the wrong magnetic order, or give one to a crystal that really has none."], "caution": "The crystal's structure or ground state is in some doubt; see the notes after the results.", "values": {"filled_shells": {"Cu 3d": {"electrons_per_atom": 9.2, "centre_eV": -3.26, "lower_mark_eV": -5.4, "upper_mark_eV": -1.3}, "Mo 4d": {"electrons_per_atom": 3.4, "centre_eV": -4.17, "lower_mark_eV": -5.7, "upper_mark_eV": -2.2}, "S 3p": {"electrons_per_atom": 1.2, "centre_eV": -6.77, "lower_mark_eV": -7.8, "upper_mark_eV": -3.3}, "O 2p": {"electrons_per_atom": 4.9, "centre_eV": -3.12, "lower_mark_eV": -6.9, "upper_mark_eV": -0.7}}, "shares_within_0.3_eV_of_the_valence_band_top_percent": {"O 2p": 77, "Cu 3d": 20, "Mo 4d": 1, "the rest": 3}, "shares_within_0.3_eV_of_the_conduction_band_bottom_percent": {"Cu 3d": 69, "O 2p": 19, "S 3p": 1, "the rest": 11}, "shares_of_the_highest_filled_state_percent": {"O 2p": 74, "Cu 3d": 21, "Mo 4d": 1, "the rest": 4}, "shares_of_the_lowest_empty_state_percent": {"Cu 3d": 70, "O 2p": 16, "S 3p": 1, "the rest": 13}}, "structure": {"cell": {"a": 7.398, "b": 6.786, "c": 13.426, "beta": 90.19}, "sites": [["Cu", "1a", 0, 0, 0], ["Cu", "1a", 0.1404, 0, 0.2146], ["Cu", "1a", 0.4694, 0, 0.8302], ["Cu", "1a", 0.6437, 0, 0.6175], ["Cu", "1b", 0.1574, 0.5, 0.5068], ["Cu", "1b", 0.4689, 0.5, 0.1158], ["Cu", "1b", 0.6633, 0.5, 0.3289], ["Cu", "1b", 0.9917, 0.5, 0.7277], ["Cu", "2c", 0.3173, 0.2507, 0.6676], ["Cu", "2c", 0.8146, 0.2546, 0.1577], ["Mo", "1a", 0.0608, 0, 0.4748], ["Mo", "1a", 0.5598, 0, 0.3577], ["Mo", "1b", 0.5657, 0.5, 0.8618], ["S", "1a", 0.4854, 0, 0.0703], ["S", "1a", 0.9883, 0, 0.7642], ["S", "1b", 0.0759, 0.5, 0.9755], ["S", "1b", 0.1417, 0.5, 0.2605], ["S", "1b", 0.6519, 0.5, 0.5726], ["O", "1a", 0.0106, 0, 0.3485], ["O", "1a", 0.0682, 0, 0.8655], ["O", "1a", 0.2855, 0, 0.0751], ["O", "1a", 0.3523, 0, 0.2931], ["O", "1a", 0.4215, 0, 0.6898], ["O", "1a", 0.5104, 0, 0.4839], ["O", "1a", 0.5527, 0, 0.9672], ["O", "1a", 0.7896, 0, 0.7636], ["O", "1a", 0.8551, 0, 0.5395], ["O", "1a", 0.923, 0, 0.1329], ["O", "1b", 0.0875, 0.5, 0.3657], ["O", "1b", 0.12, 0.5, 0.8691], ["O", "1b", 0.2095, 0.5, 0.6488], ["O", "1b", 0.246, 0.5, 0.0331], ["O", "1b", 0.3413, 0.5, 0.2498], ["O", "1b", 0.5881, 0.5, 0.4685], ["O", "1b", 0.603, 0.5, 0.9899], ["O", "1b", 0.7041, 0.5, 0.1875], ["O", "1b", 0.7747, 0.5, 0.8008], ["O", "1b", 0.8505, 0.5, 0.5806], ["O", "2c", 0.0555, 0.1774, 0.7114], ["O", "2c", 0.0672, 0.3225, 0.211], ["O", "2c", 0.1847, 0.217, 0.5077], ["O", "2c", 0.4446, 0.2833, 0.8266], ["O", "2c", 0.5553, 0.1765, 0.1225], ["O", "2c", 0.5786, 0.3233, 0.6241], ["O", "2c", 0.6845, 0.2165, 0.3268], ["O", "2c", 0.9669, 0.321, 0.0023]], "relaxed_in": "r²SCAN+U (U = 3 eV on Cu and 2.7 eV on Mo)", "starting_structure": "a calculated one from the Materials Project"}, "ground_state": {"method": "r²SCAN+U", "program": "our DFT code", "energy_above_hull_meV_per_atom": 10, "magnetic_order": "ferrimagnetic", "kind_of_order_is_decided_in_this_method": false}, "notes_on_the_results": {"notes": ["The remaining notes are on the crystal's structure and ground state.", "The magnetic order is undecided, since the lowest states are too close to rank with confidence. Its opposed Cu moments are equal, as in an antiferromagnet, and it counts as ferrimagnetic only because no symmetry relates their sites.", "The electrons with a U may settle in several states, and this is the lowest that a search found in this cell."]}, "run_times": {"this_property": ["Our DFT code, r²SCAN+U single point with density of states (56 atoms, 48 k-points, 320-point k-mesh for the density of states, spin-polarised): 61 min on 16 vCPUs (Intel Xeon)."]}}